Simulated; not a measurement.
{"formula": "BaTeCl6", "space_group": "C2/m", "property": "spin–orbit splittings at the band edges", "method": {"name": "r²SCAN with spin–orbit coupling", "program": "dft", "known_error": "In our tests on 11 semiconductors with no atom heavier than tellurium, r²SCAN's split-off energies were typically 5% under the measured ones (in Carrier and Wei, arXiv:cond-mat/0403409), while its gaps are usually too narrow, and its spin splittings have had only one test against measurement (Sakano et al., arXiv:1205.3005)."}, "notes": ["The bands, and so the gap, were made self-consistent with spin–orbit coupling, with no atom moved.", "The crystal has an inversion, which with time reversal keeps every level twofold, so no band's spins are split.", "Coordinates of k are in the reciprocal axes of the conventional cell.", "The remaining notes are on the crystal's structure and ground state.", "The gap of a halide in r²SCAN+rVV10 is typically 25 to 35% too narrow, by our tests.", "With spin–orbit coupling a gap in r²SCAN+rVV10 is usually too narrow, so it needn't be nearer the real one than the gap without."], "caution": "Some of these results are doubtful; see the notes after them.", "structure": {"cell": {"a": 7.923, "b": 9.616, "c": 6.127, "beta": 104.57}, "sites": [["Ba", "2a", 0, 0, 0], ["Te", "2d", 0, 0.5, 0.5], ["Cl", "4i", 0.1995, 0, 0.5756], ["Cl", "8j", 0.1245, 0.3203, 0.8007]], "relaxed_in": "r²SCAN+rVV10", "starting_structure": "a calculated one from the Alexandria database"}, "values": {"r²SCAN_gap_without_the_coupling_eV": 2.23, "r²SCAN_gap_with_the_coupling_eV": 1.99, "valence_top_at": "near k = (0.53, 0.01, 0.25)", "conduction_bottom_at": "near k = (0.51, 0.01, 0.25)", "valence_spin_splitting_meV": 0, "valence_spin_splitting_coefficient_α_eV_Å": 0, "conduction_spin_splitting_meV": 0, "conduction_spin_splitting_coefficient_α_eV_Å": 0}, "ground_state": {"method": "r²SCAN+rVV10", "program": "dft", "energy_above_hull_meV_per_atom": 66, "magnetic_order": "none"}, "notes_on_the_results": {"notes": ["Without the coupling, the conduction edge at the zone-boundary point k = (0, 0, 0.5) has three levels within 1.03 eV. With it, the second pair of levels there lies 644 meV higher than the first, and the third 1.28 eV higher. The closest fit to one threefold level has a split-off energy of 647 meV. That doesn't count as a value, since levels so far apart may be unrelated, and fit by chance.", "Without the coupling, the valence edge isn't a threefold level that lies clear of the other bands, so it gets no split-off energy.", "The remaining notes are on the crystal's structure and ground state.", "The crystal's strongest bonds, judged by their lengths, formed layers before its relaxation, and now form a three-dimensional network."]}, "run_times": {"this_property": ["r²SCAN single point, 2 runs (8 atoms): 8 s (40 k-points) and 16 s (160 k-points) on 4 vCPUs (Intel Xeon).", "r²SCAN single point with band energies, 4 runs (8 atoms, 40 k-points): from 13 s (bands at 15 k-points) to 33 s (bands at 90 k-points) on 4 vCPUs (Intel Xeon), summing to 83 s.", "r²SCAN+SOC single point with band energies (8 atoms, 40 k-points, with a search for the band edges over many further k-points): 22 s on 16 vCPUs (Intel Xeon).", "Together these used 13 vCPU-minutes."]}}